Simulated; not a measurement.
{"formula": "RbBr2Cl", "space_group": "R3m", "property": "spin–orbit splittings at the band edges", "method": {"name": "r²SCAN with spin–orbit coupling", "program": "dft", "known_error": "In our tests on 11 semiconductors with no atom heavier than tellurium, r²SCAN's split-off energies were typically 5% under the measured ones (in Carrier and Wei, arXiv:cond-mat/0403409), while its gaps are usually too narrow, and its spin splittings have had only one test against measurement (Sakano et al., arXiv:1205.3005)."}, "notes": ["The bands, and so the gap, were made self-consistent with spin–orbit coupling, with no atom moved.", "Coordinates of k are in the reciprocal axes of the conventional cell.", "The remaining notes are on the crystal's structure and ground state.", "The gap of a halide in r²SCAN+rVV10 is typically 25 to 35% too narrow, by our tests."], "caution": "The crystal's structure or ground state is in some doubt; see the notes after the results.", "values": {"r²SCAN_gap_without_the_coupling_eV": 2.31, "r²SCAN_gap_with_the_coupling_eV": 2.23, "valence_top_at": "zone-boundary point k = (0, 0, 1.5)", "conduction_bottom_at": "near k = (0, 0, 0.62)", "valence_spin_splitting_meV": 0, "valence_spin_splitting_coefficient_α_eV_Å": "under 0.05", "conduction_spin_splitting_meV": 0}, "structure": {"cell": {"a": 6.071, "c": 11.787}, "sites": [["Rb", "3a", 0, 0, 0], ["Br", "3a", 0, 0, 0.2972], ["Br", "3a", 0, 0, 0.5103], ["Cl", "3a", 0, 0, 0.7181]], "relaxed_in": "r²SCAN+rVV10", "starting_structure": "a calculated one from the Alexandria database"}, "ground_state": {"method": "r²SCAN+rVV10", "program": "dft", "energy_above_hull_meV_per_atom": 40, "magnetic_order": "none"}, "notes_on_the_results": {"notes": ["Without the coupling, neither edge is a threefold level that lies clear of the other bands, so no split-off energy is given.", "Spins at the valence edge: the band's two branches lie within 1 meV of each other. Near the zone-boundary point k = (0, 0, 1.5) they have no splitting that is linear in k, or one with a coefficient under 0.05 eV Å.", "Spins at the conduction edge: the band's two branches lie within 1 meV of each other. The edge is a valley away from the k-points at which time reversal makes them meet, so it has no linear coefficient.", "The remaining notes are on the crystal's structure and ground state.", "The crystal's relaxation began in space group Cm with 4 atoms in the primitive cell, and ended within 0.03 Å of the higher symmetry of space group R3m.", "The crystal lies 40 meV per atom above another structure of this formula, one from our own calculations in space group Pnma."]}, "run_times": {"this_property": ["r²SCAN single point, 2 runs (4 atoms): 7 s (80 k-points) and 14 s (288 k-points) on 4 vCPUs (Intel Xeon).", "r²SCAN single point with band energies, 4 runs (4 atoms, 80 k-points): from 7 s (bands at 10 k-points) to 18 s (bands at 143 k-points) on 4 vCPUs (Intel Xeon), summing to 47 s.", "r²SCAN+SOC single point with band energies (4 atoms, 80 k-points, with a search for the band edges over many further k-points): 14 s on 16 vCPUs (Intel Xeon).", "Together these used 8.3 vCPU-minutes."]}}